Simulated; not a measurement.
{"formula": "PdPt3", "space_group": "Cmmm", "property": "orbital make-up of the electronic states", "method": {"name": "r²SCAN, with Löwdin's projections of the states", "program": "our DFT code", "known_error": "In our tests on 61 crystals, our DFT code and VASP agreed within 0.05 eV on a centre and 1 point on a share nine times in ten, but another choice of orbitals often changes a share by 10 to 60% of itself, and typically moves a centre by 0.1 eV, or by 0.3 for an early metal's d and 0.7 for a metal's p."}, "notes": ["Our DFT code projects the states on free atoms' orbitals, made orthogonal by Löwdin's method, and our own script averages over energy, so counts and shares are approximate.", "A shell's centre is the mean energy of the middle 80% of its filled states, over all its element's atoms, and its marks are the means around their 10% and 90% points. Its count includes its share of the bonds, so a formally empty shell has one too.", "Energies are from the Fermi level, and states are counted down to −12 eV. A shell may have gaps between its marks, so its centre is a mean and needn't be a level. Weight in a distant band can pull a mark far out, and the centre too.", "Densities of states are of both spins, and are converged to about 5%, except beside narrow peaks and in dips. Those at the Fermi level are averaged over about 0.1 eV, so beside a steep edge they take in its tail.", "The rest of the states lies in shells that aren't named, such as most elements' outer s, or in no orbital, as between the atoms. Most metals' empty p shells aren't projected on, so their neighbours' counts and shares take in part of that weight.", "These states are calculated without spin–orbit coupling, which would split Pt 5d."], "caution": "The crystal's structure or ground state is in some doubt; see the notes after the results.", "structure": {"cell": {"a": 5.571, "b": 7.857, "c": 2.773}, "sites": [["Pd", "2a", 0, 0, 0], ["Pt", "2b", 0.5, 0, 0], ["Pt", "4f", 0.25, 0.25, 0.5]], "relaxed_in": "r²SCAN", "starting_structure": "a calculated one from the Alexandria database"}, "values": {"filled_shells": {"Pd 4d": {"electrons_per_atom": 9.2, "centre_eV": -2.77, "lower_mark_eV": -5.4, "upper_mark_eV": -0.5}, "Pt 5d": {"electrons_per_atom": 8.9, "centre_eV": -3.34, "lower_mark_eV": -5.9, "upper_mark_eV": -0.6}}, "states_at_the_fermi_level_per_eV_per_atom": 1.71, "mean_states_per_eV_per_atom_in_ranges_from_the_fermi_level": {"−1.5 to 0 eV": 1.41, "−0.3 to 0 eV": 1.78, "0 to 0.3 eV": 1.33, "0 to 1.5 eV": 0.55}, "shares_at_the_fermi_level_percent": {"Pt 5d": 72, "Pd 4d": 24, "the rest": 4}, "states_at_the_fermi_level_per_eV_per_atom_of_its_element": {"Pd 4d": 1.64, "Pt 5d": 1.64}}, "ground_state": {"method": "r²SCAN", "program": "our DFT code", "energy_above_hull_meV_per_atom": 0, "magnetic_order": "ferromagnetic", "kind_of_order_is_decided_in_this_method": false}, "notes_on_the_results": {"notes": ["Within 1.5 eV of the Fermi level the density of states, per eV and atom and averaged over about 0.1 eV, is highest (1.79) at −0.20 eV. Within 1.5 eV of the Fermi level it is lowest (0.25) at +1.10 eV.", "The remaining notes are on the crystal's structure and ground state.", "The magnetic order is undecided, since the lowest states are too close to rank with confidence. DFT often gives a metal weak moments that the real one lacks, so this one's may not be real.", "The moments vanish in a run with spin–orbit coupling, so the magnetic order that is given may exist only without it."]}, "run_times": {"this_property": ["Our DFT code, r²SCAN single point with density of states, 2 runs (4 atoms, 5,400-point k-mesh for the density of states, spin-polarised): 19 s (832 k-points) and 70 s (2,736 k-points) on 16 vCPUs."]}}